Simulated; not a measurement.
{"series": "Defects on As's site in GaAs, at a charge of −1, as scatterers of heat", "what_changes": "the guest", "about": "These values are gathered from the members' own records, and the series may have further members that aren't given here. A pair of members is compared in the methods that have both. The methods disagree on it if two put it in opposite orders, each by more than any stated margin, and it's otherwise too close to tell if one is within that margin. Signs are counted likewise. A percentage is null where the mean size is within the margin. Agreement between methods doesn't show that they're right.", "quantities": [{"quantity": "the thermal resistivity that 1e20 defects per cm³ add at 300 K, in m K/kW", "methods_and_checks": ["Each value is from VASP's force constants in that method, our T-matrix for one defect, and phono3py's Boltzmann equation, with our own sum over the three lowest branches. HSE06 and PBEsol take part of their force constants from r²SCAN, so the three aren't independent. Scattering by free carriers is left out, and for dopants that give them the measured added resistivity is typically four times r²SCAN's. For other impurities r²SCAN's is typically off by a factor of 1.6, either way. Both missed our pass mark of 1.5. Defects nearly always lower the conductivity, so the tally of signs says little here."], "members": [{"member": "C", "r²SCAN": 8.95, "HSE06": 8.33, "PBEsol": 8.92}, {"member": "O", "note": "It's rough in r²SCAN and PBEsol, for a reason that its own record gives. In r²SCAN the guest has moved 0.8 Å off the site of the As that it replaces, so it isn't a plain substitution.", "r²SCAN": 42.4, "HSE06": 39.1, "PBEsol": 53.3}, {"member": "Si", "r²SCAN": 3.92, "HSE06": 3.69, "PBEsol": 3.92}, {"member": "Ge", "r²SCAN": 1.61, "HSE06": 1.52, "PBEsol": 2.07}, {"member": "Sn", "r²SCAN": 8.03, "HSE06": 7.69, "PBEsol": 9.71}], "agreement": {"all methods": {"on_each_member's_sign": {"agree": 5, "disagree": 0}, "on_each_pair's_order": {"agree": 9, "disagree": 1}}, "HSE06 against r²SCAN": {"on_each_member's_sign": {"agree": 5, "disagree": 0}, "on_each_pair's_order": {"agree": 10, "disagree": 0}, "mean_difference": -0.916, "mean_absolute_difference_as_percent_of_the_mean_size": 7.1, "mean_absolute_difference_in_changes_between_members_as_percent_of_their_mean_size": 7.9}, "PBEsol against r²SCAN": {"on_each_member's_sign": {"agree": 5, "disagree": 0}, "on_each_pair's_order": {"agree": 9, "disagree": 1}, "mean_difference": 2.6, "mean_absolute_difference_as_percent_of_the_mean_size": 20.1, "mean_absolute_difference_in_changes_between_members_as_percent_of_their_mean_size": 27.2}}}, {"quantity": "the fall in the conductivity, as a mean over directions, at 300 K with 1e20 defects per cm³, in per cent", "methods_and_checks": ["Each value is from VASP's force constants in that method, our T-matrix for one defect, and phono3py's Boltzmann equation, with our own sum over the three lowest branches. HSE06 and PBEsol take part of their force constants from r²SCAN, so the three aren't independent. Scattering by free carriers is left out, and for dopants that give them the measured added resistivity is typically four times r²SCAN's. For other impurities r²SCAN's is typically off by a factor of 1.6, either way. Both missed our pass mark of 1.5. Defects nearly always lower the conductivity, so the tally of signs says little here."], "members": [{"member": "C", "r²SCAN": 27.9, "HSE06": 28.1, "PBEsol": 24.8}, {"member": "O", "note": "It's rough in r²SCAN and PBEsol, for a reason that its own record gives. In r²SCAN the guest has moved 0.8 Å off the site of the As that it replaces, so it isn't a plain substitution.", "r²SCAN": 64.7, "HSE06": 64.7, "PBEsol": 66.3}, {"member": "Si", "r²SCAN": 14.5, "HSE06": 14.7, "PBEsol": 12.6}, {"member": "Ge", "r²SCAN": 6.5, "HSE06": 6.7, "PBEsol": 7.1}, {"member": "Sn", "r²SCAN": 25.7, "HSE06": 26.5, "PBEsol": 26.4}], "agreement": {"margin": 1.0, "all methods": {"on_each_member's_sign": {"agree": 5, "disagree": 0}, "on_each_pair's_order": {"agree": 9, "disagree": 1}}, "HSE06 against r²SCAN": {"on_each_member's_sign": {"agree": 5, "disagree": 0}, "on_each_pair's_order": {"agree": 10, "disagree": 0}, "mean_difference": 0.28, "mean_absolute_difference_as_percent_of_the_mean_size": 1.0, "mean_absolute_difference_in_changes_between_members_as_percent_of_their_mean_size": 1.2}, "PBEsol against r²SCAN": {"on_each_member's_sign": {"agree": 5, "disagree": 0}, "on_each_pair's_order": {"agree": 9, "disagree": 1}, "mean_difference": -0.42, "mean_absolute_difference_as_percent_of_the_mean_size": 5.7, "mean_absolute_difference_in_changes_between_members_as_percent_of_their_mean_size": 9.2}}}, {"quantity": "the guest's mean stiffness against being moved alone, as a change in per cent from that of the atom that it replaces", "methods_and_checks": ["Each value is from VASP's force constants in that method, our T-matrix for one defect, and phono3py's Boltzmann equation, with our own sum over the three lowest branches. HSE06 and PBEsol take part of their force constants from r²SCAN, so the three aren't independent. Scattering by free carriers is left out, and for dopants that give them the measured added resistivity is typically four times r²SCAN's. For other impurities r²SCAN's is typically off by a factor of 1.6, either way. Both missed our pass mark of 1.5."], "members": [{"member": "C", "r²SCAN": 26.0, "HSE06": 25.0, "PBEsol": 28.0}, {"member": "O", "note": "It's rough in r²SCAN and PBEsol, for a reason that its own record gives. In r²SCAN the guest has moved 0.8 Å off the site of the As that it replaces, so it isn't a plain substitution.", "r²SCAN": -19.0, "HSE06": -19.0, "PBEsol": -19.0}, {"member": "Si", "r²SCAN": 15.0, "HSE06": 13.0, "PBEsol": 13.0}, {"member": "Ge", "r²SCAN": 10.0, "HSE06": 8.0, "PBEsol": 8.0}, {"member": "Sn", "r²SCAN": 9.0, "HSE06": 6.0, "PBEsol": 7.0}], "agreement": {"margin": 2.0, "all methods": {"on_each_member's_sign": {"agree": 5, "disagree": 0}, "on_each_pair's_order": {"agree": 9, "disagree": 0, "too_close_to_tell": 1}}, "HSE06 against r²SCAN": {"on_each_member's_sign": {"agree": 5, "disagree": 0}, "on_each_pair's_order": {"agree": 9, "disagree": 0, "too_close_to_tell": 1}, "mean_difference": -1.6, "mean_absolute_difference_as_percent_of_the_mean_size": 10.1, "mean_absolute_difference_in_changes_between_members_as_percent_of_their_mean_size": 7.3}, "PBEsol against r²SCAN": {"on_each_member's_sign": {"agree": 5, "disagree": 0}, "on_each_pair's_order": {"agree": 9, "disagree": 0, "too_close_to_tell": 1}, "mean_difference": -0.8, "mean_absolute_difference_as_percent_of_the_mean_size": 10.1, "mean_absolute_difference_in_changes_between_members_as_percent_of_their_mean_size": 10.4}}}]}